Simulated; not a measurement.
{"formula": "Ca2Ga3Ge", "space_group": "Cm", "property": "electric field gradients and quadrupole couplings", "method": {"name": "r²SCAN", "program": "dft", "known_error": "In our tests on 74 crystals, 83 quadrupole couplings of various elements lay typically 10% from the measured ones, and within 25% four times in five, though small ones can be far off."}, "notes": ["The gradients are for atoms at rest. Vzz is the tensor's principal value of largest size. A coupling is the size of eQVzz/h, for the isotope's tabulated quadrupole moment Q (Stone, IAEA, INDC(NDS)-0833, 2021). A site's number counts its element's sites in the structure's order."], "caution": "Some of these results are doubtful; see the notes after them.", "values": {"sites": {"Ca1": {"Vzz_1e21_V_per_m2": 0.55, "asymmetry": 0.74, "isotope": "43Ca", "quadrupole_coupling_size_MHz": 0.543, "highest_NQR_line_MHz": 0.109}, "Ca2": {"Vzz_1e21_V_per_m2": 0.46, "asymmetry": 0.76, "isotope": "43Ca", "quadrupole_coupling_size_MHz": 0.453, "highest_NQR_line_MHz": 0.091}, "Ga1": {"Vzz_1e21_V_per_m2": 5.14, "asymmetry": 0.03, "Vzz_axis": "towards a neighbouring Ge", "isotope": "69Ga", "quadrupole_coupling_size_MHz": 21.3, "highest_NQR_line_MHz": 10.6}, "Ga2": {"Vzz_1e21_V_per_m2": -3.63, "asymmetry": 0.49, "Vzz_axis": "at 13° to its shortest bond (to Ga)", "isotope": "69Ga", "quadrupole_coupling_size_MHz": 15.0, "highest_NQR_line_MHz": 7.79}, "Ga3": {"Vzz_1e21_V_per_m2": 4.96, "asymmetry": 0.84, "Vzz_axis": "at 77° to its shortest bond (to Ga)", "isotope": "69Ga", "quadrupole_coupling_size_MHz": 20.5, "highest_NQR_line_MHz": 11.4}, "Ge": {"Vzz_1e21_V_per_m2": 5.39, "asymmetry": 0.62, "isotope": "73Ge", "quadrupole_coupling_size_MHz": 25.5, "highest_NQR_line_MHz": 4.12}}}, "structure": {"cell": {"a": 10.724, "b": 4.333, "c": 7.11, "beta": 129.65}, "sites": [["Ca", "2a", 0, 0, 0], ["Ca", "2a", 0.1207, 0, 0.6257], ["Ga", "2a", 0.3924, 0, 0.5906], ["Ga", "2a", 0.4053, 0, 0.2321], ["Ga", "2a", 0.7225, 0, 0.3999], ["Ge", "2a", 0.7197, 0, 0.02]], "relaxed_in": "r²SCAN", "starting_structure": "a calculated one from the Alexandria database"}, "ground_state": {"method": "r²SCAN", "program": "dft", "energy_above_hull_meV_per_atom": 76, "magnetic_order": "none"}, "notes_on_the_results": {"notes": ["By Löwdin's projections, Ga1's p orbital along the axis of Vzz holds 0.71 electrons, and the two across it 0.82 each on average; Ga2's p orbital along the axis of Vzz holds 0.78 electrons, and the two across it 0.70 each on average; Ga3's p orbital along the axis of Vzz holds 0.66 electrons, and the two across it 0.78 each on average. These counts move charge from anions to cations, so they compare only between sites with like neighbours, and to about 0.03 electron. In our tests an imbalance of under 0.2 electron followed the gradient poorly.", "At Ca1, Ca2 and Ge, a coarser mesh of k-points may change the gradient by up to a quarter, or by 0.04 × 10²¹ V/m² where it is small.", "Where the asymmetry is near 1, Vzz's sign and axis say little.", "The remaining notes are on the crystal's structure and ground state.", "Another structure of this formula, one from Alexandria in space group Pmm2, lies 73 meV per atom below the crystal."]}, "run_times": {"this_property": ["r²SCAN single point with electric field gradients, 2 runs (6 atoms): 22 s (1,512 k-points) and 60 s (3,200 k-points) on 16 vCPUs (Intel Xeon).", "r²SCAN single point (6 atoms, 720 k-points): 99 s on 4 vCPUs (Intel Xeon).", "Together these used 28 vCPU-minutes."]}}